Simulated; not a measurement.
{"formula": "LaPt2Ge2", "space_group": "P4/nmm", "property": "phonon-limited electrical resistivity", "method": {"name": "An attempt at harmonic phonons and their coupling to the electrons by linear response in r²SCAN, without spin–orbit coupling", "program": "dft", "known_error": "In our tests, several metals that have been made had an imaginary phonon in PBEsol, and of the 48 that didn't, three had one in r²SCAN."}, "notes": ["The remaining notes are on the crystal's structure and ground state.", "A real form can lie above another if it is made at high pressure or temperature. DFT can also misrank two forms, as r²SCAN puts rutile above anatase, and hcp Co above bcc."], "caution": "The crystal's structure or ground state is in some doubt; see the notes after the results.", "values": {"resistivity_300K_microohm_cm": null}, "structure": {"origin_choice": 2, "cell": {"a": 4.424, "c": 9.946}, "sites": [["La", "2c", 0.25, 0.25, 0.2547], ["Pt", "2a", 0.75, 0.25, 0], ["Pt", "2c", 0.25, 0.25, 0.6208], ["Ge", "2b", 0.75, 0.25, 0.5], ["Ge", "2c", 0.25, 0.25, 0.8719]], "relaxed_in": "r²SCAN", "starting_structure": "a calculated one from the Materials Project"}, "ground_state": {"method": "r²SCAN", "program": "dft", "energy_above_hull_meV_per_atom": 12, "magnetic_order": "none"}, "notes_on_the_results": {"notes": ["No value is given. In r²SCAN it has an imaginary harmonic phonon, of 5.9i meV at q = (0.25, 0.25, 0.5) in the reciprocal axes of the cell that is given. The crystal may distort, or be held by its atoms' own motion, or the functional may be wrong. In that phonon, Pt has 74% of the atoms' mean square displacement and Ge 26%. That displacement is 100% in the plane of a and b. Of the mean square motion between Pt and its nearest neighbours (Ge), 13% is along the bonds and the rest across them. Spin–orbit coupling is left out, which may matter with Pt.", "The remaining notes are on the crystal's structure and ground state.", "The crystal lies 12 meV per atom above another structure of this formula, one from the Materials Project in space group P2_1/c."]}, "run_times": {"this_property": ["r²SCAN single point, 2 runs (10 atoms): 7 s (75 k-points) and 18 s (486 k-points) on 4 vCPUs.", "r²SCAN relaxation (10 atoms, 196 k-points, 3 steps): 14 s on 4 vCPUs (AMD EPYC).", "r²SCAN DFPT electron–phonon coupling with its ground state, Boltzmann resistivity and Eliashberg equations, stopped early after an imaginary phonon (10 atoms, 216 k-points, 8-point q-mesh): 3.0 min on 60 vCPUs (Intel Xeon).", "Together these used 3.1 vCPU-hours."]}}